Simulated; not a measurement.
{"formula": "TaCr4Ga", "space_group": "F-43m", "property": "relaxed structure and formation energy", "method": {"name": "r²SCAN", "program": "dft", "known_error": "On alloys and other crystals with few anions or none in our tests, it missed measured formation enthalpies by 0.05 eV per atom and volumes by 1.5% on average. Its competing phases and elements may have used any of our builds. Put on one zero, their energies agreed within 0.13 meV per atom in nine of ten, but about one magnetic run in fifty ended in another state."}, "notes": ["A learned potential took the relaxation's first steps, and DFT finished it. No distortion of lower symmetry was looked for, except any that an order of spins or orbitals brings, so the crystal may be unstable against one.", "The values with spin–orbit coupling rest on a further run, with no atom moved. All the others leave it out.", "The hull is built from a list of measured and predicted phases of these elements, in the same method. Most of those were relaxed by a learned potential and then loosely by DFT, which in a few left the potential's cell as it was.", "In our tests the cohesive energies of 22 transition metals missed by 0.4 eV per atom on average, and a compound carries its elements' errors in proportion.", "The states at the Fermi level are averaged over about 0.1 eV.", "The formation energy is relative to bcc Ta, antiferromagnetic bcc Cr and α-Ga.", "Our list of phases has no other structure of this formula, so none was compared.", "r²SCAN puts the magnetic metals Cr, Fe and Co too low in energy beside many of their compounds, so one that has been made can seem unstable, most of all where that element is among its competing phases. In our tests, the formation energies of CoSb, Co₂P, Zr₂Co, HfCo₂, FeGe, FeSi and Cr₃Si lay about 0.1 to 0.2 eV per atom above measured ones, but those of Pt's alloys with Cr or Fe (CrPt₃, FePt, FePt₃ and Fe₃Pt) lay about as far below."], "structure": {"cell": {"a": 6.788}, "sites": [["Ta", "4a", 0, 0, 0], ["Cr", "16e", 0.6236, 0.6236, 0.6236], ["Ga", "4c", 0.25, 0.25, 0.25]], "relaxed_in": "r²SCAN", "before_relaxation": {"source": "a calculated one from the Alexandria database", "space_group": "F-43m", "cell": {"a": 6.837}, "sites": [["Ta", "4a", 0, 0, 0], ["Cr", "16e", 0.6236, 0.6236, 0.6236], ["Ga", "4c", 0.25, 0.25, 0.25]]}}, "values": {"formation_energy_eV_per_atom": 0.16, "energy_above_hull_meV_per_atom": 279, "cohesive_energy_eV_per_atom": 3.96, "band_gap_eV": 0.0, "states_at_fermi_level_per_eV_per_atom": 0.39, "unenhanced_sommerfeld_coefficient_mJ_per_K2_per_mol_of_atoms": 0.93, "density_g_per_cm3": 9.74, "volume_Å3_per_atom": 13.03, "magnetic_order": "none", "formation_energy_with_spin_orbit_eV_per_atom": 0.159, "band_gap_with_spin_orbit_eV": 0.0, "states_at_fermi_level_with_spin_orbit_per_eV_per_atom": 0.4, "dimensions_of_bonding": 3, "is_polar": false, "nearest_neighbours_Å": {"Cr–Cr": 2.37, "Cr–Ga": 2.81, "Ta–Cr": 2.82}, "neighbours": {"Ta": "12 Cr at 2.82 Å and 4 Ga at 2.94 Å", "Cr": "6 Cr (3 at 2.37 and 3 at 2.43 Å), 3 Ga at 2.81 Å and 3 Ta at 2.82 Å [icosahedron]", "Ga": "12 Cr at 2.81 Å and 4 Ta at 2.94 Å"}, "lowest_mixture_of_other_formulas": [{"formula": "Cr", "share_of_atoms": 0.444}, {"formula": "Cr4Ga", "space_group": "I4/m", "share_of_atoms": 0.278, "formation_energy_eV_per_atom": -0.062, "structure_is_from": "Alexandria"}, {"formula": "Ta3Ga2", "space_group": "P4/mbm", "share_of_atoms": 0.278, "formation_energy_eV_per_atom": -0.364, "structure_is_from": "the Materials Project"}], "energy_above_that_mixture_meV_per_atom": 279}, "notes_on_the_results": {"notes": ["No lower state came from starting with parallel or opposed spins."]}, "run_times": {"relaxation_and_ground_state": ["The learned potential PET-OMat, first guess at the structure, which DFT may not use (6 atoms): 9 s on 4 vCPUs (AMD EPYC).", "r²SCAN single point, 15 runs: from 7 s (6 atoms, 5×5×5 k-mesh, spin-polarised) to 65 s (12 atoms, 256 k-points, spin-polarised, light settings) on 4 vCPUs (Intel Xeon), summing to 7.7 min.", "r²SCAN single point (12 atoms, 256 k-points, spin-polarised, light settings): 18 s on 16 vCPUs (Intel Xeon).", "r²SCAN relaxation (6 atoms, 8×8×8 k-mesh, 5 steps): 11 s on 4 vCPUs (Intel Xeon).", "r²SCAN relaxation, 2 runs (6 atoms, 432 k-points, spin-polarised, 7 steps): 26 to 27 s each on 16 vCPUs (Intel Xeon).", "r²SCAN single point with band energies (6 atoms, 8×8×8 k-mesh, bands at 108 k-points): 13 s on 4 vCPUs (Intel Xeon).", "r²SCAN single point with density of states (6 atoms, 6×6×6 k-mesh, 12×12×12 k-mesh for the density of states): 10 s on 4 vCPUs (Intel Xeon).", "r²SCAN+SOC single point with density of states (6 atoms, 6×6×6 k-mesh, 12×12×12 k-mesh for the density of states): 41 s on 16 vCPUs (Intel Xeon).", "Together these used 64 vCPU-minutes."]}}